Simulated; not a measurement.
{"formula": "Ca2Sn3O8", "space_group": "C2/m", "property": "lattice thermal conductivity", "of": {"temperature_K": 300}, "method": {"name": "the phonons' Boltzmann equation with three-phonon, four-phonon and isotope scattering, and wave-like tunnelling between branches, on forces from r²SCAN", "program": "The DFT code, phono3py 4.13 and FourPhonon 1.3, with our own scripts for the force constants", "known_error": "In our test of r²SCAN near 300 K on 44 crystals that are bonded in three dimensions, it lay typically 13% above single crystals' measured values and 50% above polycrystals', and one in ten was off by a factor of 2."}, "notes": ["The crystal is taken as perfectly ordered, and any mixing of its elements on one kind of site, as in a solid solution, would usually lower the conductivity, and greatly if their masses differ widely.", "The conductivity is a mean over directions, for the perfect lattice as it is at 0 K, whether or not that survives to this temperature.", "The force constants were fitted to the forces in 108 randomly displaced supercells, with Born charges found by perturbation theory with r²SCAN.", "The strongest bonds set the cubic forces' share, which says little of a loosely held atom.", "The carriers' medians are weighted by the heat that each mode carries, and that of the free path needn't be the product of the other two. These medians follow whichever modes still carry the heat, so more scattering can raise them.", "Branches are counted from the lowest at each wavevector.", "The phonons' mesh has 630 wavevectors, and a listed mode's share of the heat is that of all its equivalent wavevectors together. The modes nearest Γ also stand for the longer waves that the mesh misses, so their shares, and those of the lowest frequencies, depend on the mesh.", "Tunnelling between branches is in the conductivity, and is left out of the shares of the heat and of the medians.", "The grains' walls are taken to scatter every phonon. The values by axis within one grain have the bulk crystal's tunnelling.", "An element's sites are numbered in the order in which the structure lists them.", "Wavevectors q are in the reciprocal axes of the conventional cell.", "The values leave out spin–orbit coupling.", "The remaining notes are on the crystal's structure and ground state.", "The gap in r²SCAN is typically 20 to 30% too narrow, by our tests."], "structure": {"cell": {"a": 11.362, "b": 6.349, "c": 5.335, "beta": 110.6}, "sites": [["Ca", "4i", 0.2803, 0, 0.8453], ["Sn", "2a", 0, 0, 0], ["Sn", "4h", 0, 0.2619, 0.5], ["O", "4i", 0.1013, 0, 0.4136], ["O", "4i", 0.392, 0, 0.5585], ["O", "8j", 0.1089, 0.2206, 0.8972]], "relaxed_in": "r²SCAN", "starting_structure": "a calculated one from the Materials Project"}, "values": {"conductivity_W_per_m_K": 11, "conductivity_by_axis_W_per_m_K": {"a": 8.2, "b": 11, "c": 13}, "principal_conductivities_W_per_m_K": [7.3, 11, 13], "isotopically_pure_conductivity_W_per_m_K": 11, "conductivity_in_100_nm_grains_W_per_m_K": 5.9, "conductivity_by_axis_within_one_100_nm_grain_W_per_m_K": {"a": 4.2, "b": 6.5, "c": 7.3}, "frequency_below_which_heat_is_carried_in_100_nm_grains_cm-1": {"50%": 84, "90%": 211}, "percent_of_heat_by_the_lowest_three_branches_in_100_nm_grains": 69, "lattice_thermal_diffusivity_mm2_per_s": 4.6, "isochoric_heat_capacity_MJ_per_m3_K": 2.31, "heat_carriers": {"median_free_path_nm": 68, "median_speed_km_per_s": 3.2, "median_lifetime_ps": 19, "percent_of_heat_capacity_that_carries_half_the_heat": 0.79}, "frequency_below_which_heat_is_carried_cm-1": {"50%": 66, "90%": 156}, "percent_of_heat_by_frequency_cm-1": {"0 to 25": 6, "25 to 50": 26, "50 to 75": 29, "75 to 100": 15, "100 to 125": 9, "125 to 150": 5, "150 to 175": 3, "175 to 200": 2, "200 to 225": 2, "over 225": 5}, "percent_of_heat_by_branch": {"1": 20, "2": 32, "3": 29, "4": 3, "5": 2, "6": 4, "7 to 39": 9}, "modes_that_carry_the_most_heat": [{"branch": 3, "at": "q = (0, 1/7, 0)", "equivalent_wavevectors": 2, "frequency_cm-1": 50, "speed_km_per_s": 6.5, "lifetime_ps": 55, "percent_of_heat": 3.4}, {"branch": 3, "at": "q = (1/5, 0, 0)", "equivalent_wavevectors": 2, "frequency_cm-1": 36, "speed_km_per_s": 5.7, "lifetime_ps": 88, "percent_of_heat": 3.1}, {"branch": 1, "at": "q = (1/5, 0, −1/9)", "equivalent_wavevectors": 2, "frequency_cm-1": 24, "speed_km_per_s": 3.1, "lifetime_ps": 210, "percent_of_heat": 2.7}, {"branch": 3, "at": "q = (1/5, 1/7, −1/9)", "equivalent_wavevectors": 4, "frequency_cm-1": 67, "speed_km_per_s": 6.0, "lifetime_ps": 32, "percent_of_heat": 2.6}, {"branch": 3, "at": "q = (0, 0, 1/9)", "equivalent_wavevectors": 2, "frequency_cm-1": 46, "speed_km_per_s": 6.4, "lifetime_ps": 48, "percent_of_heat": 2.5}, {"branch": 2, "at": "q = (1/5, 1/7, 0)", "equivalent_wavevectors": 4, "frequency_cm-1": 34, "speed_km_per_s": 3.7, "lifetime_ps": 81, "percent_of_heat": 2.5}, {"branch": 3, "at": "q = (0, 1/7, 1/9)", "equivalent_wavevectors": 4, "frequency_cm-1": 68, "speed_km_per_s": 6.2, "lifetime_ps": 26, "percent_of_heat": 2.3}, {"branch": 3, "at": "q = (1/5, 1/7, 0)", "equivalent_wavevectors": 4, "frequency_cm-1": 57, "speed_km_per_s": 6.0, "lifetime_ps": 24, "percent_of_heat": 1.9}], "heat_capacity_weighted_anharmonic_linewidth_percent_of_frequency": 1.3, "cubic_forces_at_classical_thermal_displacements_percent_of_harmonic": 15, "four_phonon_percent_of_heat_carrying_phonons_scattering": 3, "tunnelling_percent_of_conductivity": 3}, "ground_state": {"method": "r²SCAN", "program": "dft", "energy_above_hull_meV_per_atom": 17, "magnetic_order": "none"}, "notes_on_the_results": {"notes": ["The direction of the lowest principal value lies 3° from the normal to b and c.", "The conductivity would be 3% higher without four-phonon scattering, and unchanged in the relaxation-time approximation.", "Our own correction for the longest sound waves, which phono3py's mesh samples poorly, gives 15% of the conductivity.", "Tunnelling isn't calculated again for the mean values without four-phonon scattering, with one isotope of each element and in grains, but is held at 0.27 W/(m K).", "By the fitted force constants, the lowest optical mode at Γ is 121 cm⁻¹, with 81% of its kinetic energy on Sn (81% on Sn2) and 10% on Ca; and the lowest mode of the waves that double the cell, at the zone-boundary point q = (1, 0, 0), is 57 cm⁻¹, moving the atoms mostly along b, with 76% of its kinetic energy on Sn (57% on Sn2 and 20% on Sn1) and 22% on O.", "A separate calculation of its harmonic spectrum, by frozen waves, found no imaginary mode at its own wavevectors."]}, "run_times": {"this_property": ["Drawing of randomly displaced supercells: 2 s on 4 vCPUs (AMD EPYC).", "r²SCAN single point, 68 runs: from 6 s (39 atoms, 4 k-points) to 52 s (65 atoms, 4 k-points) on 4 vCPUs (AMD EPYC), summing to 25 min.", "r²SCAN single point, 44 runs: from 7 s (52 atoms, 2×2×2 k-mesh) to 18 s (65 atoms, 2×2×2 k-mesh) on 16 vCPUs, summing to 8.6 min.", "r²SCAN DFPT permittivity and Born charges with their ground state (13 atoms, 60 k-points, further k-points of its own for the field's response): 8 s on 16 vCPUs (AMD EPYC).", "phono3py and FourPhonon, phonon Boltzmann transport with three-phonon scattering and randomly sampled four-phonon processes, after a fit of force constants to given forces (13 atoms, 630 three-phonon q-points): 4.8 min on 16 vCPUs (Intel Xeon).", "Together these used 5.3 vCPU-hours."]}}